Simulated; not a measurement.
{"formula": "NbRuPd", "space_group": "C2/m", "property": "electric field gradients and quadrupole couplings", "method": {"name": "r²SCAN", "program": "our DFT code", "known_error": "In our tests on 74 crystals, 83 quadrupole couplings of various elements lay typically 10% from the measured ones, and within 25% four times in five, though small ones can be far off."}, "notes": ["The gradients are for atoms at rest. Vzz is the tensor's principal value of largest size. A coupling is the size of eQVzz/h, for the isotope's tabulated quadrupole moment Q (Stone, IAEA, INDC(NDS)-0833, 2021). A site's number counts its element's sites in the structure's order."], "caution": "Some of these results are doubtful; see the notes after them.", "values": {"sites": {"Nb": {"Vzz_1e21_V_per_m2": 4.0, "asymmetry": 0.24, "Vzz_axis": "towards a neighbouring Ru", "isotope": "93Nb", "quadrupole_coupling_size_MHz": 30.9, "highest_NQR_line_MHz": 5.13}, "Ru": {"Vzz_1e21_V_per_m2": 8.89, "asymmetry": 0.05, "isotope": "101Ru", "quadrupole_coupling_size_MHz": 98.9, "highest_NQR_line_MHz": 29.6}, "Pd1": {"Vzz_1e21_V_per_m2": -4.59, "asymmetry": 0.87, "isotope": "105Pd", "quadrupole_coupling_size_MHz": 73.2, "highest_NQR_line_MHz": 19.8}, "Pd2": {"Vzz_1e21_V_per_m2": -4.66, "asymmetry": 0.95, "isotope": "105Pd", "quadrupole_coupling_size_MHz": 74.4, "highest_NQR_line_MHz": 19.8}}}, "structure": {"cell": {"a": 8.529, "b": 4.132, "c": 5.346, "beta": 101.7}, "sites": [["Nb", "4i", 0.3409, 0, 0.1988], ["Ru", "4i", 0.3258, 0, 0.7007], ["Pd", "2a", 0, 0, 0], ["Pd", "2c", 0, 0, 0.5]], "relaxed_in": "r²SCAN", "starting_structure": "a calculated one from the Alexandria database"}, "ground_state": {"method": "r²SCAN", "program": "our DFT code", "energy_above_hull_meV_per_atom": 77, "magnetic_order": "none"}, "notes_on_the_results": {"notes": ["By Löwdin's projections, Nb's d orbitals hold 4.11 electrons, and dxy + dx²−y² − (dxz + dyz)/2 − dz² is +0.02, with z along the axis of Vzz. These counts move charge from anions to cations, so they compare only between sites with like neighbours, and to about 0.03 electron. A positive imbalance makes Vzz more positive, but uneven p orbitals, which aren't counted, often outweigh it.", "The gradient at Pd1 and Pd2 is what is left of large parts that cancel. In our repeats of gradients over 0.3 × 10²¹ V/m² that passed our other checks, our DFT code's and VASP's sizes differed by over a quarter at 3 of 36 sites of Pd and 12 of 55 of Pt.", "At Ru, Pd1 and Pd2, a coarser mesh of k-points may change the gradient by up to a quarter, or by 0.04 × 10²¹ V/m² where it is small.", "Where the asymmetry is near 1, Vzz's sign and axis say little."]}, "run_times": {"this_property": ["Our DFT code, r²SCAN single point with electric field gradients, 2 runs (6 atoms): 26 s (2,160 k-points) and 51 s (4,500 k-points) on 16 vCPUs (Intel Xeon).", "Our DFT code, r²SCAN single point (6 atoms, 972 k-points): 61 s on 4 vCPUs (Intel Xeon).", "Together these used 25 vCPU-minutes."]}}